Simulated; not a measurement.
{"material": "amorphous SiO₂/largely crystalline HfO₂ with an oxide layer of 75% Ca and 25% Ra", "family": "dipole layers between amorphous silica and largely crystalline hafnia", "design": {"dopant": "Ca", "codopant": "Ra", "share": 25}, "added_cations_1e14_per_cm2": {"Ca": 5.44, "Ra": 1.81}, "method": "Learned potentials made this structure. NEP89 quenched the two films, and PET-MAD relaxed them, and then, with every mass set to 25 u, melted the middle of the stack at 5000 K, held it at 3200 K for 4.5 ps, cooled it to 1400 K in 9 ps and then to 100 K, and relaxed it. r²SCAN at 500 eV (PAW, Γ point, dipole correction) then relaxed it for up to 12 steps, towards 0.12 eV/Å. Atoms tagged 0 stayed where the potentials put them, and those tagged 2 moved as one body. The undoped stacks' and crystalline oxides' values were calculated beforehand in the DFT code, with the same PAW files. A threshold shift is the vacuum step of a blank, which is the same stack with a layer of HfO₂, less this stack's.", "check_against_measurements": "This method missed its check: for six elements, differences between mean shifts were 0.32 V off, where 0.25 was allowed and predicting no change gives 0.44. That supports a large change's direction, and not its size. The other quantities are unchecked. No measured shift was compared for Ca. No measured shift was compared for Ra.", "limits": "There is no silicon channel, gate metal or fixed charge, and the layer was put at the interface by hand. The potentials have no explicit long-range electrostatics. PET-MAD's energies favour large dipoles more than r²SCAN's do, so it probably exaggerates differences between layers. The slab's free faces can set its gap. The melt's height is fixed by an assumed volume for each oxide, which the added thickness mostly repeats.", "note": "This is one small glass. Its step scatters from glass to glass by 0.6 to 1.2 V, depending on the layer, so only the mean of many is a prediction. A state's shares are as the DFT code divides it among the atoms, and another division would give other shares.", "zero_of_the_shifts": "The blank only adds HfO₂ to HfO₂, which should shift nothing, yet its vacuum step lies 0.26 ± 0.05 V from that of the stack with no layer, for an unknown cause. So the zero of these shifts is unsure by about that much, and those from the blank were mostly more negative than the measured ones.", "threshold_shift_of_all_cells_V": {"mean": -1.107, "standard_error": 0.083, "cells": 127, "mean_from_the_stack_with_no_layer": -0.846}, "r2SCAN": {"vacuum_step_hafnia_less_silica_eV": -1.101, "slab_gap_eV": 4.273, "highest_filled_state_shares": {"Si": 0.04, "O": 0.94, "Hf": 0.0, "Ca": 0.01, "Ra": 0.0}, "lowest_empty_state_shares": {"Si": 0.0, "O": 0.41, "Hf": 0.58, "Ca": 0.01, "Ra": 0.0}, "threshold_shift_V": -0.499, "largest_force_left_eV_per_angstrom": 0.151, "dopants": {"Ca": {"effective_coordination_number": 4.66, "oxygen_bond_angstrom": 2.36, "share_of_its_oxygens_on_Si": 0.58, "share_of_its_oxygens_on_Hf": 0.5}, "Ra": {"effective_coordination_number": 6.36, "oxygen_bond_angstrom": 2.839, "share_of_its_oxygens_on_Si": 0.21, "share_of_its_oxygens_on_Hf": 0.93}}, "Si_O_Si_bridges": 43, "oxygens_on_one_Si": 10, "O_O_bonds": 0}, "structure_from_the_learned_potentials": {"cell_angstrom": [10.5, 10.5, 29.0], "elements": "Si Si Si Si O Si O O O O O O O O Si O Si O O O O Si Si O Si O Si Si O Si O Si O O Si O O Si Si O Si O O O Si O Si O O O O O O O O Si O O O Si O O O O O O Si O O O Si O O O O Hf Hf Hf O O Hf O Hf O Hf O O Hf O O Hf Hf O O Hf Hf O O Hf Hf O O O O Hf O O Hf O Hf O O Hf O O O O O O O Hf O O O O Hf Hf O O O O O Hf Hf O O O O O O O O Hf Hf O O Ca Ca O Ca O Ca Ra O O Ra O O Ca Ca", "tags": "1011010101001010100110011001000000101001000111001101111100101101010111101222222221111221111221211111112211122121212122121112112122111222121222221111111111111111", "positions_angstrom": [[4.794, 0.547, 14.572], [0.029, 0.477, 6.306], [5.443, 9.952, 11.972], [2.438, 1.897, 10.124], [0.359, 4.674, 5.666], [7.978, 3.417, 11.531], [9.82, 3.483, 7.689], [10.429, 2.782, 15.354], [0.684, 6.24, 7.876], [6.933, 0.039, 11.97], [0.181, 1.954, 5.654], [3.672, 9.9, 7.958], [9.952, 7.597, 10.202], [10.15, 7.222, 5.678], [4.255, 4.086, 9.497], [7.643, 7.976, 5.755], [10.235, 6.345, 9.262], [6.54, 6.491, 7.554], [8.519, 3.264, 5.386], [2.372, 0.579, 11.039], [1.235, 9.071, 12.169], [5.299, 6.483, 8.565], [2.772, 0.63, 7.356], [6.44, 3.426, 11.913], [8.447, 0.401, 11.538], [7.267, 3.893, 7.608], [9.726, 9.904, 8.827], [1.761, 4.558, 10.898], [4.418, 3.445, 8.057], [9.18, 8.419, 6.182], [9.658, 9.838, 5.506], [4.358, 3.107, 6.487], [4.987, 6.878, 5.475], [2.139, 1.494, 8.584], [5.36, 8.107, 14.368], [1.559, 10.446, 6.514], [3.447, 0.531, 15.48], [0.732, 6.16, 6.246], [6.57, 6.749, 5.965], [5.19, 7.953, 9.194], [3.713, 6.039, 6.138], [9.44, 8.628, 7.801], [3.912, 6.239, 7.742], [4.896, 10.102, 10.458], [4.139, 9.156, 9.36], [2.168, 4.678, 12.456], [8.556, 4.02, 8.563], [9.779, 0.637, 7.75], [4.56, 0.501, 12.939], [10.316, 8.268, 14.14], [2.232, 6.563, 5.745], [8.725, 1.959, 11.997], [5.405, 5.239, 9.649], [9.395, 10.104, 12.56], [8.244, 3.259, 9.924], [0.205, 9.583, 13.344], [7.074, 5.351, 5.315], [8.817, 5.601, 8.886], [8.883, 4.55, 12.247], [9.993, 3.36, 6.077], [0.47, 5.396, 10.466], [3.923, 2.689, 10.412], [3.708, 4.437, 5.79], [0.658, 9.872, 9.553], [3.584, 1.677, 6.398], [1.349, 2.952, 10.719], [7.146, 3.866, 5.983], [2.908, 4.907, 9.828], [2.822, 8.605, 10.128], [8.679, 10.416, 10.0], [1.7, 9.601, 10.728], [5.812, 2.971, 5.753], [7.937, 5.096, 20.018], [0.705, 6.581, 23.632], [7.708, 6.581, 23.625], [4.208, 10.462, 22.155], [5.957, 2.627, 23.255], [7.707, 10.464, 22.156], [5.957, 4.097, 21.862], [9.46, 6.626, 21.67], [9.456, 2.626, 23.262], [9.158, 9.378, 17.349], [2.392, 8.014, 19.807], [7.586, 10.354, 20.142], [1.619, 1.652, 15.559], [5.958, 6.625, 21.669], [9.458, 4.097, 21.871], [4.514, 2.716, 16.616], [2.583, 9.493, 18.448], [4.217, 4.732, 19.964], [9.404, 9.682, 19.319], [7.708, 5.212, 22.152], [7.703, 3.774, 23.682], [5.502, 1.19, 17.433], [0.708, 5.214, 22.158], [10.339, 4.66, 16.408], [6.936, 2.716, 19.378], [1.631, 4.702, 17.085], [2.309, 4.499, 19.026], [2.212, 1.036, 19.198], [0.28, 8.007, 19.417], [9.225, 1.165, 18.734], [2.454, 1.378, 21.672], [2.456, 9.35, 21.871], [9.46, 2.855, 19.602], [0.712, 10.466, 20.086], [0.298, 5.388, 14.594], [0.705, 10.464, 22.158], [5.959, 1.374, 21.672], [6.134, 8.036, 19.827], [2.454, 6.628, 21.674], [0.818, 0.282, 14.279], [4.207, 5.213, 22.154], [6.103, 9.366, 18.36], [4.209, 6.579, 23.628], [9.261, 3.678, 17.843], [9.456, 9.349, 21.866], [4.208, 3.772, 23.68], [4.261, 8.242, 20.304], [5.958, 9.346, 21.865], [6.022, 0.925, 19.396], [6.132, 6.541, 18.542], [4.14, 0.576, 19.972], [0.707, 1.332, 23.633], [1.001, 2.745, 19.553], [9.504, 6.398, 19.42], [2.457, 2.626, 23.258], [5.527, 1.967, 14.818], [7.706, 9.023, 23.683], [0.704, 9.024, 23.683], [0.57, 5.204, 20.015], [9.519, 6.341, 17.358], [6.057, 4.592, 19.127], [2.456, 7.876, 23.259], [4.208, 9.021, 23.682], [0.707, 3.774, 23.685], [8.217, 7.936, 19.576], [7.707, 1.331, 23.632], [2.59, 6.493, 18.654], [4.206, 1.33, 23.627], [2.457, 4.099, 21.869], [9.457, 1.377, 21.676], [5.958, 7.875, 23.255], [9.456, 7.875, 23.256], [3.921, 7.565, 14.89], [5.641, 4.147, 17.216], [4.626, 2.907, 12.754], [4.358, 9.495, 17.096], [5.337, 8.521, 12.734], [2.572, 5.496, 14.646], [1.324, 0.948, 17.295], [7.547, 7.624, 16.924], [0.876, 8.362, 16.508], [3.246, 2.728, 18.203], [3.024, 3.17, 15.134], [8.305, 1.212, 16.296], [6.634, 7.362, 14.927], [5.594, 9.708, 15.034], [9.839, 6.695, 12.363], [0.05, 3.483, 13.172]]}, "structure_after_r2SCAN": {"cell_angstrom": [10.5, 10.5, 29.0], "elements": "Si Si Si Si O Si O O O O O O O O Si O Si O O O O Si Si O Si O Si Si O Si O Si O O Si O O Si Si O Si O O O Si O Si O O O O O O O O Si O O O Si O O O O O O Si O O O Si O O O O Hf Hf Hf O O Hf O Hf O Hf O O Hf O O Hf Hf O O Hf Hf O O Hf Hf O O O O Hf O O Hf O Hf O O Hf O O O O O O O Hf O O O O Hf Hf O O O O O Hf Hf O O O O O O O O Hf Hf O O Ca Ca O Ca O Ca Ra O O Ra O O Ca Ca", "tags": "1011010101001010100110011001000000101001000111001101111100101101010111101222222221111221111221211111112211122121212122121112112122111222121222221111111111111111", "positions_angstrom": [[4.864, 0.291, 14.372], [0.029, 0.477, 6.306], [5.485, 9.752, 11.832], [2.403, 1.864, 10.123], [0.359, 4.674, 5.666], [7.718, 3.363, 11.438], [9.82, 3.483, 7.689], [10.441, 2.48, 14.906], [0.684, 6.24, 7.876], [7.045, -0.38, 11.985], [0.181, 1.954, 5.654], [3.672, 9.9, 7.958], [9.923, 7.569, 10.206], [10.15, 7.222, 5.678], [4.265, 4.059, 9.512], [7.643, 7.976, 5.755], [10.237, 6.33, 9.268], [6.54, 6.491, 7.554], [8.519, 3.264, 5.386], [2.34, 0.544, 11.041], [1.29, 8.896, 12.097], [5.299, 6.483, 8.565], [2.772, 0.63, 7.356], [6.156, 3.436, 11.654], [8.395, 0.332, 11.455], [7.267, 3.893, 7.608], [9.726, 9.904, 8.827], [1.762, 4.513, 10.842], [4.418, 3.445, 8.057], [9.18, 8.419, 6.182], [9.658, 9.838, 5.506], [4.358, 3.107, 6.487], [4.987, 6.878, 5.475], [2.139, 1.494, 8.584], [5.317, 7.829, 14.073], [1.559, 10.446, 6.514], [3.511, 0.334, 15.271], [0.732, 6.16, 6.246], [6.57, 6.749, 5.965], [5.227, 7.955, 9.17], [3.713, 6.039, 6.138], [9.44, 8.628, 7.801], [3.912, 6.239, 7.742], [4.997, 10.116, 10.335], [4.178, 9.153, 9.315], [2.248, 4.52, 12.368], [8.556, 4.02, 8.563], [9.779, 0.637, 7.75], [4.593, 0.296, 12.756], [9.922, 8.196, 13.798], [2.232, 6.563, 5.745], [8.35, 1.887, 11.933], [5.386, 5.249, 9.647], [9.669, 10.383, 12.314], [8.219, 3.222, 9.886], [0.168, 9.437, 13.154], [7.074, 5.351, 5.315], [8.817, 5.601, 8.886], [8.627, 4.439, 12.219], [9.993, 3.36, 6.077], [0.439, 5.34, 10.474], [3.86, 2.65, 10.387], [3.708, 4.437, 5.79], [0.652, 9.844, 9.553], [3.584, 1.677, 6.398], [1.275, 2.91, 10.658], [7.146, 3.866, 5.983], [2.881, 4.864, 9.754], [2.871, 8.602, 10.085], [8.6, 10.389, 9.91], [1.719, 9.544, 10.701], [5.812, 2.971, 5.753], [7.9, 4.631, 19.628], [0.601, 6.126, 23.239], [7.605, 6.126, 23.232], [4.104, 10.007, 21.762], [5.854, 2.171, 22.862], [7.604, 10.009, 21.763], [5.854, 3.642, 21.469], [9.356, 6.17, 21.276], [9.353, 2.171, 22.869], [9.039, 8.957, 16.996], [2.3, 7.552, 19.388], [7.421, 9.835, 19.75], [1.614, 1.398, 15.336], [5.855, 6.17, 21.276], [9.354, 3.642, 21.478], [4.521, 2.362, 16.318], [2.457, 9.061, 18.065], [4.098, 4.301, 19.592], [9.292, 9.262, 18.922], [7.604, 4.757, 21.759], [7.6, 3.319, 23.289], [5.538, 0.836, 17.088], [0.604, 4.759, 21.765], [10.205, 4.281, 16.039], [6.855, 2.325, 19.082], [1.493, 4.198, 16.715], [2.2, 4.051, 18.657], [2.097, 0.61, 18.848], [0.19, 7.597, 19.021], [9.026, 0.742, 18.41], [2.35, 0.922, 21.279], [2.353, 8.895, 21.478], [9.293, 2.459, 19.194], [0.596, 10.056, 19.705], [0.205, 5.208, 14.317], [0.602, 10.009, 21.765], [5.856, 0.919, 21.279], [6.047, 7.684, 19.442], [2.35, 6.173, 21.281], [0.896, -0.124, 14.256], [4.104, 4.758, 21.76], [5.983, 8.884, 17.896], [4.106, 6.124, 23.235], [9.137, 3.207, 17.394], [9.353, 8.893, 21.473], [4.105, 3.316, 23.287], [4.156, 7.804, 19.921], [5.855, 8.891, 21.472], [5.955, 0.528, 19.013], [6.088, 6.131, 18.225], [4.065, 0.157, 19.56], [0.603, 0.876, 23.24], [0.88, 2.337, 19.176], [9.42, 5.998, 19.044], [2.354, 2.171, 22.865], [5.643, 1.691, 14.579], [7.602, 8.568, 23.29], [0.601, 8.569, 23.29], [0.484, 4.794, 19.629], [9.389, 5.925, 17.001], [5.976, 4.211, 18.815], [2.352, 7.421, 22.866], [4.104, 8.566, 23.289], [0.604, 3.319, 23.292], [8.13, 7.504, 19.225], [7.604, 0.876, 23.238], [2.486, 6.046, 18.204], [4.103, 0.874, 23.234], [2.354, 3.644, 21.476], [9.353, 0.922, 21.282], [5.854, 7.42, 22.862], [9.353, 7.42, 22.862], [3.901, 7.353, 14.717], [5.597, 3.817, 16.916], [4.462, 2.755, 12.72], [4.201, 9.03, 16.698], [5.226, 8.277, 12.454], [2.531, 5.189, 14.531], [1.183, 0.611, 16.991], [7.443, 7.282, 16.578], [0.747, 7.94, 16.135], [3.155, 2.305, 17.808], [3.105, 2.902, 14.802], [8.291, 0.835, 15.905], [6.593, 7.006, 14.504], [5.619, 9.406, 14.758], [9.484, 6.545, 12.314], [-0.068, 3.33, 12.83]]}, "run_times": ["melt and quench of 2 cells with the learned potential PET-MAD, 64 runs (160 atoms): 3,443 to 6,582 s each on 4 vCPUs (AMD EPYC, Intel Xeon).", "r²SCAN relaxation, 127 runs (160 atoms): 231 to 2,718 s each on 16 vCPUs (AMD EPYC, Intel Xeon).", "HSE06 single point, 4 runs (160 atoms): 812 to 946 s each on 16 vCPUs (Intel Xeon)."]}